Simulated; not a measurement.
{"property": "segregation of a dopant, solute or vacancy to a planar fault", "host": "Ti", "host_structure": "hcp", "fault": "I2 stacking fault on (0 0 0 1)", "guest": "Sn on a site of Ti", "series": ["Guests on sites of Ti at the I2 stacking fault on (0 0 0 1) in hcp Ti"], "definition": "A segregation energy is that of the cell with the guest at a site, less that with it at the reference, 10.5 Å from the fault's middle. A negative one means that the fault binds the guest.", "method": "r²SCAN, with plane waves and PAW, in a fixed periodic cell of 120 sites, in which the faults lie 23 Å apart and the guest 10.2 Å from its images. The learned potential PET-MAD, which knows no charge, relaxed 15 starts, with the guest or its neighbours pushed off each site. r²SCAN relaxed every atom, from each ideal site, keeping each start's symmetry. The plane waves faded out smoothly about a cutoff of 360 eV, with Gaussian smearing of 0.2 eV, and energies are taken to zero width. It was relaxed on 3×3×1 k-points, and its energy is on 6×6×2. The DFT code's search for lower electronic states ran on each final structure, on the coarser mesh, and included magnetic ones. PBEsol and RPBE repeated the main sites as single points on r²SCAN's structures, at 330 and 330 eV. The structures were scaled by 0.989 for PBEsol and 1.011 for RPBE, which brings the pure host to that functional's own volume. There is no spin–orbit coupling, and no vibration or temperature. Neighbours are listed out to 3.51 Å, or to 1.22 times the nearest one's distance if that is more.", "known_errors": "No segregation energy has been checked directly. The changes that they imply in an intrinsic fault's energy missed their check against four measured alloys of Cu and Ag, with 5 to 10% of solute: all fell, as measured, but the median error was 75% (8 mJ/m²), and the three of Cu fell too far. Wider or longer cells, or denser k-meshes, moved the energies of ten substitutional solutes in nonmagnetic elemental metals by 0.005 eV (5%) on average, and at most by 0.02. Larger cells weren't tried in compounds. A search with three times the starts and no symmetry changed one of 13 cases drawn at random, none of them an interstitial, by over 0.01 eV. That was Ni in TiN, by 0.06, which can leave its site in several directions. A metal's expansion is an estimate, corrected by the finer mesh's stress and a guessed stiffness, and can differ by 0.05 Å from its relaxed structure's.", "doubts": ["Some of these results are doubtful; see the notes after them."], "segregation_energy_on_the_site_nearest_the_fault's_middle_eV": {"r2SCAN": -0.431, "PBEsol": -0.387, "RPBE": -0.377}, "agreement": "The methods agree on the sign. They span 0.054, or 14% of their mean size.", "sites": [{"height_ang": -1.17, "segregation_energy_eV": {"r2SCAN": -0.431, "PBEsol": -0.387, "RPBE": -0.377}, "r2SCAN": {"without_the_guest": {"stacking": "cubic", "neighbours_ang": "3 Ti at 2.888, 3 Ti at 2.895, 6 Ti at 2.936"}, "neighbours_ang": "3 Ti at 2.933, 3 Ti at 2.944, 6 Ti at 2.965", "move_off_the_site_ang": 0.03, "moment_muB": -0.0, "segregation_on_the_coarser_mesh_eV": -0.428}}, {"height_ang": -3.51, "segregation_energy_eV": {"r2SCAN": -0.29, "PBEsol": -0.248, "RPBE": -0.241}, "r2SCAN": {"without_the_guest": {"stacking": "hexagonal", "neighbours_ang": "3 Ti at 2.883, 3 Ti at 2.888, 6 Ti at 2.936"}, "neighbours_ang": "3 Ti at 2.915, 3 Ti at 2.930, 6 Ti at 2.965", "move_off_the_site_ang": 0.03, "segregation_on_the_coarser_mesh_eV": -0.286}}, {"height_ang": -5.84, "segregation_energy_eV": {"r2SCAN": -0.039}, "r2SCAN": {"without_the_guest": {"stacking": "hexagonal", "neighbours_ang": "3 Ti at 2.868, 3 Ti at 2.883, 6 Ti at 2.936"}, "neighbours_ang": "6 Ti at 2.914, 6 Ti at 2.950", "move_off_the_site_ang": 0.01, "segregation_on_the_coarser_mesh_eV": -0.047}}, {"height_ang": -8.16, "segregation_energy_eV": {"r2SCAN": 0.024}, "r2SCAN": {"without_the_guest": {"stacking": "hexagonal", "neighbours_ang": "3 Ti at 2.868, 3 Ti at 2.876, 6 Ti at 2.936"}, "neighbours_ang": "6 Ti at 2.912, 6 Ti at 2.949", "move_off_the_site_ang": 0.0, "segregation_on_the_coarser_mesh_eV": 0.021}}, {"height_ang": -10.48, "role": "the reference", "stands_at_eV": 0.0, "r2SCAN": {"without_the_guest": {"stacking": "hexagonal", "neighbours_ang": "3 Ti at 2.871, 3 Ti at 2.876, 6 Ti at 2.936"}, "neighbours_ang": "6 Ti at 2.912, 6 Ti at 2.948", "move_off_the_site_ang": 0.0}}], "change_in_the_fault's_energy_for_each_percent_of_those_sites_mJ_per_m2": {"about": "It's an estimate for dilute guests spread at random, with no segregation. One part sums the energies on the 6 atomic planes of Ti nearest the fault, and is uncertain by about 3.1, from the reference alone. The other is from the fault's own stress, as each per cent changes the lattice by +0.063%, taken as alike along all axes.", "r2SCAN": -32.1, "its_parts": {"from_the_sites": -32.6, "from_the_lattice": 0.5}}, "relaxation_volume_at_the_reference_from_the_cell's_pressure_r2SCAN_ang3": 3.3, "clean_fault_r2SCAN": {"energy_mJ_per_m2": 343, "expansion_along_the_normal_ang": 0.08, "volume_for_each_site_ang3": 17.38}, "perfect_crystal_r2SCAN": {"space_group": "P6_3/mmc (194)", "unstrained_cell_to_which_the_indices_refer": {"a_ang": 2.936, "b_ang": 2.936, "c_ang": 4.639, "alpha": 90.0, "beta": 90.0, "gamma": 120.0}, "bulk_modulus_at_fixed_shape_and_sites_GPa": 117}, "structures_r2SCAN": {"about": "The atoms are those nearest the guest, in Å from it, with z along the fault's normal.", "cell_ang": [[8.808, -5.085, 0.0], [0.0, 10.17, 0.0], [-1.468, -0.848, 23.278]], "at_a_height_of_-1.17_ang": ["Sn 0.000 0.000 0.000", "Ti 0.001 -1.723 2.373", "Ti -1.492 0.863 2.373", "Ti 1.496 0.864 2.371", "Ti -1.460 -0.843 -2.413", "Ti 1.459 -0.843 -2.414", "Ti -0.001 1.685 -2.414", "Ti 1.491 2.562 -0.043", "Ti 2.964 0.010 -0.043", "Ti -1.473 -2.572 -0.043", "Ti -2.964 0.011 -0.043", "Ti 1.473 -2.574 -0.044", "Ti -1.493 2.563 -0.044", "Ti -2.986 -1.724 2.371", "Ti 2.988 -1.723 2.370", "Ti 0.002 3.449 2.370", "Ti 2.991 1.727 -2.412", "Ti -0.001 -3.454 -2.412", "Ti -2.991 1.726 -2.412", "Ti 0.000 0.000 -4.691", "Ti 1.469 -0.846 4.649", "Ti 0.002 1.695 4.649", "Ti -1.468 -0.847 4.650", "Ti -1.472 -4.211 2.315", "Ti -4.383 0.831 2.315", "Ti 1.476 -4.212 2.314", "Ti -2.909 3.384 2.314", "Ti 2.930 -3.376 -2.374", "Ti -1.459 4.226 -2.374", "Ti 4.390 -0.851 -2.374"], "at_the_reference": ["Sn 0.000 0.000 0.000", "Ti 1.475 -0.852 2.362", "Ti 1.474 -0.851 -2.364", "Ti 0.000 1.704 2.362", "Ti 0.000 1.702 -2.364", "Ti -1.476 -0.852 2.363", "Ti -1.474 -0.851 -2.363", "Ti -1.444 -2.569 -0.005", "Ti -2.947 0.034 -0.005", "Ti 1.503 2.536 -0.005", "Ti 2.947 0.034 -0.005", "Ti 1.445 -2.570 -0.005", "Ti -1.503 2.536 -0.005", "Ti 2.979 1.720 2.349", "Ti 0.000 -3.440 2.349", "Ti 0.000 -3.439 -2.351", "Ti -2.979 1.720 2.349", "Ti -2.978 1.720 -2.351", "Ti 2.979 1.720 -2.352", "Ti 0.000 0.000 4.620", "Ti 0.001 0.001 -4.632", "Ti -4.387 -0.833 2.327", "Ti -2.915 -3.383 2.327", "Ti 2.915 -3.383 2.328", "Ti -1.473 4.216 2.328", "Ti 2.914 -3.383 -2.332", "Ti 4.386 -0.833 -2.331", "Ti -1.472 4.215 -2.332", "Ti 1.472 4.215 -2.331", "Ti -4.373 -2.525 -0.005"]}, "notes_on_the_results": {"doubts": ["r²SCAN gave the host's atoms moments of up to 0.27 μB, though it isn't a magnet. It tends to overstate metals' magnetism."]}, "run_times": ["r²SCAN relaxation of the perfect crystal, in the DFT code (2 atoms): 17 s on 8 vCPUs (AMD EPYC).", "r²SCAN relaxation of a fault, with single points of it and of the perfect crystal, in the DFT code (10 atoms): 127 s on 16 vCPUs (AMD EPYC).", "a search of a guest's sites and forms on the learned potential PET-MAD (120 atoms): 39 s on 16 vCPUs (AMD EPYC).", "r²SCAN runs of the wide cell without a guest, in the DFT code, 2 runs (120 atoms): 98 to 194 s each on 16 vCPUs (AMD EPYC).", "r²SCAN relaxation and single point of a guest at one site, in the DFT code, 4 runs (120 atoms): 40 to 181 s each on one H100.", "r²SCAN relaxation and single point of a guest at one site, in the DFT code (120 atoms): 873 s on 32 vCPUs (AMD EPYC 9755).", "PBEsol search for the perfect crystal's volume, in the DFT code (2 atoms): 5 s on 8 vCPUs (AMD EPYC).", "PBEsol single points on r²SCAN's structures, in the DFT code, 2 runs (120 atoms): 486 to 567 s each on 16 vCPUs (AMD EPYC 9755, Intel Xeon 6975P-C).", "PBEsol single points on r²SCAN's structures, in the DFT code (120 atoms): 28 s on one H100.", "RPBE search for the perfect crystal's volume, in the DFT code (2 atoms): 7 s on 8 vCPUs (AMD EPYC).", "RPBE single points on r²SCAN's structures, in the DFT code, 2 runs (120 atoms): 683 to 769 s each on 16 vCPUs (AMD EPYC 9755, Intel Xeon 6975P-C).", "RPBE single points on r²SCAN's structures, in the DFT code (120 atoms): 32 s on one H100."]}